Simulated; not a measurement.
{"formula": "LaVO4", "space_group": "P2_1/c", "property": "the optical frequencies, with the atoms that move in each", "method": {"name": "lattice dynamics at Γ, starting from the crystal as relaxed in revPBE+D3", "program": "our DFT code", "run_in": "revPBE+D3", "as_run": ["Our DFT code calculated the vibrations at Γ by perturbation theory in revPBE+D3, for the relaxed crystal."], "in_general": "The harmonic frequencies at the zone centre of the primitive cell are calculated in the ground state's own method and magnetic order, for a metal or an insulator. They leave out the longitudinal shift, anharmonicity and the rest of the zone, so they can't show that a crystal is stable. Against 15 or more crystals' measurements, r²SCAN's and HSE06's highest frequency was typically 2 or 3% off, more if soft. Our DFT code gives the force constants, or VASP the forces on displaced atoms, from which our own scripts take them. The scripts impose the crystal's symmetry and the acoustic sum rule, and find the modes."}, "notes": ["Our DFT code calculated the vibrations at Γ by perturbation theory in revPBE+D3, for the relaxed crystal."], "structure": {"cell": {"a": 6.726, "b": 7.288, "c": 8.407, "beta": 125.84}, "sites": [["La", "4e", 0.1737, 0.1564, 0.2766], ["V", "4e", 0.3165, 0.6647, 0.2002], ["O", "4e", 0.1155, 0.6536, 0.6144], ["O", "4e", 0.1821, 0.0018, 0.7559], ["O", "4e", 0.344, 0.6049, 0.018], ["O", "4e", 0.3856, 0.2196, 0.1157]], "relaxed_in": "revPBE+D3", "starting_structure": "a measured one from the Crystallography Open Database"}, "values": {"lowest_optical_vibration_at_Γ_in_cm⁻¹": 62, "highest_vibration_at_Γ_without_the_longitudinal_shift_in_cm⁻¹": 874}, "notes_on_the_results": {"notes": ["Optical vibrations at Γ in cm⁻¹, each with the element that has the largest share of its kinetic energy: 62 (69% La), 69 (77% La), 77 (78% La), 87 (60% La), 88 (76% La), 96 (50% O), 99 (76% La), 101 (87% La), 114 (77% La), 119 (66% O), 124 (74% La), 128 (58% O), 133 (66% O), 139 (61% O), 150 (50% O), 151 (92% O), 152 (65% O), 154 (46% O), 160 (39% O), 163 (43% O), 166 (45% O), 184 (78% O), 186 (48% O), 189 (81% O), 197 (53% O), 214 (86% O), 222 (74% O), 224 (80% O), 225 (84% O), 232 (69% O), 247 (80% O), 249 (98% O), 251 (93% O), 280 (88% O), 285 (92% O), 293 (81% O), 300 (94% O), 319 (84% O), 321 (95% O), 340 (97% O), 347 (88% O), 357 (94% O), 360 (95% O), 374 (95% O), 383 (89% O), 383 (87% O), 391 (90% O), 411 (77% O), 418 (91% O), 420 (74% O), 425 (77% O), 428 (96% O), 469 (81% O), 756 (65% O), 757 (67% O), 763 (64% O), 773 (66% O), 781 (64% O), 781 (68% O), 799 (70% O), 811 (72% O), 820 (69% O), 824 (78% O), 829 (69% O), 843 (98% O), 846 (85% O), 858 (98% O), 861 (85% O), 874 (79% O). In a polar crystal these are the transverse frequencies.", "Each element's frequency in cm⁻¹, if one of its atoms moved in every primitive cell, all in step, with the other atoms held, as a root mean square over sites and directions: La 124, V 501 and O 478. The root mean square of all the frequencies at Γ, with the three acoustic ones as zero, is 444 cm⁻¹."]}, "run_times": {"this_calculation": ["Our DFT code, revPBE+D3 DFPT Γ-point phonons with their ground state (24 atoms, 36 k-points): 35 s on 16 vCPUs (AMD EPYC)."]}}